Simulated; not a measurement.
{"formula": "KMn(SO4)2", "space_group": "C2/m", "property": "orbital make-up of the electronic states", "method": {"name": "r²SCAN+U (U = 1.7 eV on Mn), with Löwdin's projections of the states", "program": "our DFT code", "known_error": "In our tests on eleven compounds of Cr to Ni, VASP's U, which acts on other orbitals than our DFT code's, gave the d states 1 to 9 points more of the valence edge, in one made the lowest empty state another band's, and moved the d states' centre up by up to 0.4 eV and the anion's p down by up to 0.6 in the five where those were compared, while another choice of orbitals often changes a share by 10 to 60% of itself."}, "notes": ["Our DFT code projects the states on free atoms' orbitals, made orthogonal by Löwdin's method, and our own script averages over energy, so counts and shares are approximate.", "A shell's centre is the mean energy of the middle 80% of its filled states, over all its element's atoms, and its marks are the means around their 10% and 90% points. Its count includes its share of the bonds, so a formally empty shell has one too.", "What a shell has below the lowest energy that is counted, as in the 2s bands of N, O and F, is left out, so its count can be short.", "Energies are from the valence-band top, and states are counted down to −12 eV, or −17 for K 3p. A shell may have gaps between its marks, so its centre is a mean and needn't be a level. Weight in a distant band can pull a mark far out, and the centre too.", "The U lowers the filled states of the shell that it acts on and raises the empty ones, so these figures depend on its size.", "The shares of the highest filled and the lowest empty state are means over any states that are degenerate with them. Those within 0.3 eV can differ, since a flatter band nearby can outweigh that state.", "The rest of the states lies in shells that aren't named, such as most elements' outer s, or in no orbital, as between the atoms. Most metals' empty p shells aren't projected on, so their neighbours' counts and shares take in part of that weight.", "The remaining notes are on the crystal's structure and ground state.", "In our tests on oxides, the gap in r²SCAN with a U missed measured ones by 0.5 eV on average, and was about as often too wide as too narrow.", "r²SCAN+U can choose the wrong magnetic order, or give one to a crystal that really has none."], "caution": "The crystal's structure or ground state is in some doubt; see the notes after the results.", "values": {"filled_shells": {"K 3p": {"electrons_per_atom": 6.0, "centre_eV": -11.11, "lower_mark_eV": -11.2, "upper_mark_eV": -11.0}, "Mn 3d": {"electrons_per_atom": 4.9, "centre_eV": -3.48, "lower_mark_eV": -6.5, "upper_mark_eV": -0.8}, "S 3p": {"electrons_per_atom": 1.2, "centre_eV": -6.52, "lower_mark_eV": -7.7, "upper_mark_eV": -3.4}, "O 2p": {"electrons_per_atom": 4.9, "centre_eV": -3.33, "lower_mark_eV": -7.6, "upper_mark_eV": -0.8}}, "shares_within_0.3_eV_of_the_valence_band_top_percent": {"O 2p": 61, "Mn 3d": 33, "S 3p": 1, "the rest": 5}, "shares_within_0.3_eV_of_the_conduction_band_bottom_percent": {"Mn 3d": 54, "O 2p": 37, "S 3p": 1, "the rest": 7}, "shares_of_the_highest_filled_state_percent": {"O 2p": 63, "Mn 3d": 33, "the rest": 4}, "shares_of_the_lowest_empty_state_percent": {"Mn 3d": 55, "O 2p": 36, "S 3p": 1, "the rest": 7}}, "structure": {"cell": {"a": 8.441, "b": 5.09, "c": 7.818, "beta": 92.22}, "sites": [["K", "2a", 0, 0, 0], ["Mn", "2c", 0, 0, 0.5], ["S", "4i", 0.3716, 0, 0.6982], ["O", "4i", 0.2492, 0, 0.5628], ["O", "4i", 0.3168, 0, 0.8714], ["O", "8j", 0.023, 0.2623, 0.3209]], "relaxed_in": "r²SCAN+U (U = 1.7 eV on Mn)", "starting_structure": "a calculated one, made by putting other elements into a structure from the Materials Project or the Crystallography Open Database and relaxing it with the learned potential PET-OMat"}, "ground_state": {"method": "r²SCAN+U", "program": "our DFT code", "energy_above_hull_meV_per_atom": 0, "magnetic_order": "antiferromagnetic"}, "notes_on_the_results": {"notes": ["The highest energy at which K 3p holds most of the states is −11.03 eV, and the next band begins 0.50 eV above that.", "The remaining notes are on the crystal's structure and ground state.", "The electrons with a U may settle in several states, and this is the lowest that a search found in this cell."]}, "run_times": {"this_property": ["Our DFT code, r²SCAN+U single point with density of states (24 atoms, 60 k-points, 539-point k-mesh for the density of states, spin-polarised): 41 s on 16 vCPUs (AMD EPYC)."]}}